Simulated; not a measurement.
{"formula": "Ti2Pd2In", "space_group": "P4/mbm", "property": "relaxed structure and formation energy", "method": {"name": "r²SCAN", "program": "dft", "known_error": "On alloys and other crystals with few anions or none in our tests, it missed measured formation enthalpies by 0.05 eV per atom and volumes by 1.5% on average. Its competing phases and elements may have used any of our builds. Put on one zero, their energies agreed within 0.13 meV per atom in nine of ten, but about one magnetic run in fifty ended in another state."}, "notes": ["A learned potential took the relaxation's first steps, and DFT finished it. No distortion of lower symmetry was looked for, except any that an order of spins or orbitals brings, so the crystal may be unstable against one.", "The hull is built from a list of measured and predicted phases of these elements, in the same method. Most of those were relaxed by a learned potential and then loosely by DFT, which in a few left the potential's cell as it was.", "In our tests the cohesive energies of 22 transition metals missed by 0.4 eV per atom on average, and a compound carries its elements' errors in proportion.", "The states at the Fermi level are averaged over about 0.1 eV.", "The formation energy is relative to ω-Ti (lower in r²SCAN than its usual form), fcc Pd (ferromagnetic in r²SCAN, unlike the real metal; the moments lower that metal by about 10 meV per Pd atom) and tetragonal In."], "caution": "Some of these results are doubtful; see the notes after them.", "values": {"formation_energy_eV_per_atom": -0.536, "energy_above_hull_meV_per_atom": 7, "cohesive_energy_eV_per_atom": 4.53, "band_gap_eV": 0.0, "states_at_fermi_level_per_eV_per_atom": 0.75, "unenhanced_sommerfeld_coefficient_mJ_per_K2_per_mol_of_atoms": 1.76, "density_g_per_cm3": 8.3, "volume_Å3_per_atom": 16.94, "magnetic_order": "ferromagnetic", "kind_of_order_is_decided_in_this_method": false, "net_moment_μB_per_formula_unit": 0.15, "dimensions_of_bonding": 3, "is_polar": false, "nearest_neighbours_Å": {"Ti–Pd": 2.63, "Pd–In": 2.88}, "neighbours": {"Ti": "6 Pd (2 at 2.63 and 4 at 2.70 Å), 2 Ti at 3.14 Å and 4 In at 3.15 Å", "Pd": "6 Ti (2 at 2.63 and 4 at 2.70 Å), 3 Pd (1 at 2.70 and 2 at 3.14 Å) and 2 In at 2.88 Å", "In": "4 Pd at 2.88 Å, 2 In at 3.14 Å and 8 Ti at 3.15 Å"}, "lowest_mixture_of_other_formulas": [{"formula": "Pd2TiIn", "space_group": "Fm-3m", "share_of_atoms": 0.5, "formation_energy_eV_per_atom": -0.619, "structure_is_from": "the Materials Project"}, {"formula": "Ti2Pd", "space_group": "I4/mmm", "share_of_atoms": 0.3, "formation_energy_eV_per_atom": -0.453, "structure_is_from": "the Materials Project"}, {"formula": "Ti3Pd2In3", "space_group": "P-62m", "share_of_atoms": 0.2, "formation_energy_eV_per_atom": -0.451, "structure_is_from": "OQMD"}], "energy_above_that_mixture_meV_per_atom": -1}, "structure": {"cell": {"a": 7.343, "c": 3.141}, "sites": [["Ti", "4g", 0.1673, 0.6673, 0], ["Pd", "4h", 0.3701, 0.8701, 0.5], ["In", "2b", 0, 0, 0.5]], "relaxed_in": "r²SCAN", "before_relaxation": {"source": "a calculated one from the Alexandria database", "space_group": "P4/mbm", "cell": {"a": 7.44, "c": 3.116}, "sites": [["Ti", "4g", 0.167, 0.667, 0], ["Pd", "4h", 0.3702, 0.8702, 0.5], ["In", "2b", 0, 0, 0.5]]}}, "notes_on_the_results": {"notes": ["The crystal lies 7 meV per atom above another structure of this formula, one built by analogy with a form of Ti₂Ni₂In, in space group P4_2/mnm. That structure has a formation energy of −0.544 eV per atom and 16.9 Å³ per atom, and is listed with 20 atoms in its primitive cell. On its own mesh of k-points, that structure's gap is zero in r²SCAN.", "The relaxed crystal is itself among the listed phases, one built by analogy with a form of Hf₂Pd₂In.", "The magnetic order is undecided, since the lowest states are too close to rank with confidence. DFT often gives a metal weak moments that the real one lacks, so this one's may not be real."]}, "run_times": {"relaxation_and_ground_state": ["The learned potential PET-MAD, first guess at the structure, which DFT may not use (10 atoms): 12 s on 4 vCPUs (AMD EPYC).", "r²SCAN single point, 10 runs: from 8 s (10 atoms, 192 k-points, light settings) to 41 s (10 atoms, 192 k-points, spin-polarised, light settings) on 4 vCPUs (AMD EPYC), summing to 4.3 min.", "r²SCAN single point, 6 runs (20 atoms, spin-polarised): from 15 s (96 k-points, light settings) to 41 s (256 k-points) on 16 vCPUs (AMD EPYC), summing to 2.2 min.", "r²SCAN relaxation, 7 runs (spin-polarised): from 16 s (10 atoms, 216 k-points, 6 steps) to 3.1 min (20 atoms, 256 k-points, 10 steps) on 16 vCPUs, summing to 8.5 min.", "r²SCAN single point with band energies (10 atoms, 512 k-points, bands at 148 k-points, spin-polarised): 28 s on 16 vCPUs (AMD EPYC).", "Together these used 3.3 vCPU-hours."]}}